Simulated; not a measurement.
{"formula": "Tl2ErInI6", "space_group": "R3", "property": "relaxed structure and formation energy", "method": {"name": "r²SCAN+rVV10", "program": "our DFT code"}, "notes": ["A learned potential took the relaxation's first steps, and DFT finished it. No distortion of lower symmetry was looked for, except any that an order of spins or orbitals brings, so the crystal may be unstable against one.", "The values with spin–orbit coupling rest on a further run, with no atom moved. All the others leave it out. In our tests on six compounds, our DFT code and VASP differed by 0.01 eV per atom on average in the coupling's effect on the formation energy.", "The hull is built from a list of measured and predicted phases of these elements, in the same method. Most of those were relaxed by a learned potential and then loosely by DFT, which in a few left the potential's cell as it was.", "A label such as Tl1 counts that element's sites, in the structure's order.", "Our list of phases has no other structure of this formula, so none was compared.", "Er is calculated as trivalent, with its 4f electrons held in the core, so their moment and levels are left out. Its PAW file is pslibrary's, regenerated with an added f projector that was set by agreement with VASP.", "Holding 4f in the core leaves false steps in formation energy from one lanthanide to the next. The energy above the hull mostly cancels these steps. A frozen 4f shell overstates the lanthanides' contraction. In our r²SCAN tests against measured cells, insulators' volumes were typically 2% too large with Pr or Nd and 1 to 2% too small with Dy to Tm, against 0.5% too large with Y, La or Lu.", "The gap in r²SCAN+rVV10 is usually too narrow, but the 4f levels that are left out, above all Pr's and Tb's, can really lie inside a wide gap, and make the real one narrower still.", "With spin–orbit coupling a gap in r²SCAN+rVV10 is usually too narrow, so it needn't be nearer the real one than the gap without.", "Its values with spin–orbit coupling are our DFT code's without it, plus the changes that VASP finds in r²SCAN, since our DFT code can't add it with our PAW files that hold 4f electrons in the core."], "structure": {"cell": {"a": 8.572, "c": 20.699}, "sites": [["Tl", "3a", 0, 0, 0], ["Tl", "3a", 0, 0, 0.4784], ["Er", "3a", 0, 0, 0.6909], ["In", "3a", 0, 0, 0.2011], ["I", "9b", 0.0233, 0.404, 0.4378], ["I", "9b", 0.0613, 0.6828, 0.2702]], "relaxed_in": "r²SCAN+rVV10", "before_relaxation": {"source": "a calculated one from the Alexandria database", "space_group": "R3", "cell": {"a": 8.585, "c": 22.3}, "sites": [["Tl", "3a", 0, 0, 0], ["Tl", "3a", 0, 0, 0.4896], ["Er", "3a", 0, 0, 0.6893], ["In", "3a", 0, 0, 0.1964], ["I", "9b", 0.0219, 0.399, 0.431], ["I", "9b", 0.0649, 0.6914, 0.273]]}}, "values": {"formation_energy_eV_per_atom": -0.986, "energy_above_hull_meV_per_atom": 50, "band_gap_eV": 2.71, "gap_is_direct": false, "least_direct_gap_eV": 2.8, "density_g_per_cm3": 5.49, "volume_Å3_per_atom": 43.91, "magnetic_order_without_4f_moments": "none", "formation_energy_with_spin_orbit_eV_per_atom": -0.944, "band_gap_with_spin_orbit_eV": 2.58, "least_direct_gap_with_spin_orbit_eV": 2.63, "dimensions_of_bonding": 3, "is_polar": true, "nearest_neighbours_Å": {"Er–I": 2.98, "In–I": 3.34, "Tl–I": 3.46}, "neighbours": {"Tl1": "6 I (3 at 3.46 and 3 at 3.54 Å) [TlI₆ octahedron, angles 72 to 107°]", "Tl2": "6 I (3 at 3.47 and 3 at 3.53 Å)", "Er": "6 I (3 at 2.98 and 3 at 3.01 Å) [ErI₆ octahedron, angles 87 to 93°]", "In": "6 I (3 at 3.34 and 3 at 3.44 Å) [InI₆ octahedron, angles 82 to 103°]", "I1": "1 Er at 2.98 Å, 1 In at 3.44 Å and 2 Tl at 3.47 and 3.54 Å", "I2": "1 Er at 3.01 Å, 1 In at 3.34 Å and 2 Tl at 3.46 and 3.53 Å"}, "lowest_mixture_of_other_formulas": [{"formula": "ErI3", "space_group": "R-3", "share_of_atoms": 0.4, "formation_energy_eV_per_atom": -1.603, "structure_is_by_analogy": true}, {"formula": "TlI", "space_group": "Cmcm", "share_of_atoms": 0.4, "formation_energy_eV_per_atom": -0.724, "structure_is_from": "the Materials Project"}, {"formula": "InI", "space_group": "Cmcm", "share_of_atoms": 0.2, "formation_energy_eV_per_atom": -0.522, "structure_is_from": "the Materials Project"}], "energy_above_that_mixture_meV_per_atom": 50}, "notes_on_the_results": {"notes": ["Through its 6 I, Tl1 shares a face with 1 In, edges with 3 Er, and corners with 6 Tl (Tl–I–Tl 111 to 128°) and 3 In. Through its 6 I, Tl2 shares a face with 1 Er, edges with 3 In, and corners with 6 Tl (Tl–I–Tl 111 to 128°) and 3 Er. Through its 6 I, Er shares a face with 1 Tl, edges with 3 Tl, and corners with 3 Tl and 6 In. Through its 6 I, In shares a face with 1 Tl, edges with 3 Tl, and corners with 3 Tl and 6 Er.", "The formation energy is relative to hcp Tl, hcp Er (taken without spin, though weak 5d moments would lower that metal by about 20 meV per atom in r²SCAN with 4f frozen), fcc In and solid I₂.", "No moments survive from a start with parallel spins.", "The band gap is indirect, from the zone-boundary point k = (0, 0, 1.5) to the zone-boundary point k = (0.5, 0, 0.5). The least direct gap lies at the zone-boundary point k = (0, 0, 1.5). Here k is in the reciprocal axes of the conventional cell.", "In VASP's r²SCAN, the gap with spin–orbit coupling is 2.61 eV, against 2.74 eV without it. Its band edges weren't searched for again with spin–orbit coupling, so its gap with that may be too wide."], "on_the_method": {"known_error": "On compounds with a large volume per atom in our tests, it missed measured formation enthalpies by 0.06 eV per atom and volumes by 1.7% on average. Its competing phases and elements may have used any of our builds. Put on one zero, their energies agreed within 0.13 meV per atom in nine of ten, but about one magnetic run in fifty ended in another state."}}, "run_times": {"relaxation_and_ground_state": ["The learned potential PET-OMat, first guess at the structure, which DFT may not use (10 atoms): 10 s on 4 vCPUs (AMD EPYC).", "Our DFT code, r²SCAN+rVV10 single point (10 atoms, 25 k-points, spin-polarised): 30 s on 4 vCPUs (Intel Xeon).", "Our DFT code, r²SCAN+rVV10 relaxation, 3 runs (10 atoms): from 7 s (25 k-points, 7 steps) to 15 s (98 k-points, 2 steps) on 16 vCPUs, summing to 30 s.", "Our DFT code, r²SCAN+rVV10 single point with band energies, 2 runs (10 atoms, 3×3×3 k-mesh): 17 s (bands at 34 k-points) and 21 s (bands at 44 k-points) on 16 vCPUs (Intel Xeon).", "Our DFT code, r²SCAN+rVV10 single point with band energies (10 atoms, 3×3×3 k-mesh, bands at 22 k-points): 46 s on 4 vCPUs (Intel Xeon)."]}}